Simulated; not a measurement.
{"title": "A matched pair for the selective deposition of Al₂O₃: Al(iBu)₃, with SiMe₃(NMe₂) as the inhibitor, on Ru(0001) and on SiO₂", "precursor": "Al(iBu)₃ [triisobutylaluminium]", "inhibitor": "SiMe₃(NMe₂) [(dimethylamino)trimethylsilane]", "co-reactant": "H₂O [water]", "series": ["Selective deposition: Al(iBu)₃ [triisobutylaluminium], after SiMe₃(NMe₂) [(dimethylamino)trimethylsilane], on two surfaces. The first is each member in turn, and the second is amorphous SiO₂ with 4.1 OH per nm²", "Selective deposition: each precursor, after SiMe₃(NMe₂) [(dimethylamino)trimethylsilane], on two surfaces. The first is bare Ru(0001), and the second is amorphous SiO₂ with 4.1 OH per nm²"], "method": "Plane-wave PAW DFT, on periodic slabs. Learned potentials quenched any glass and proposed the poses and paths, and r²SCAN+rVV10 refined the lowest, so it gives the structures, bond lengths and charges. The other functionals' energies are single points on those structures, with hybrids only where the slab has a gap. A lower pose or path may exist, and only a few sorts of first reaction were searched. On a layer those were up to three sorts at what is left of the surface, and one attack on the inhibitor.", "known_errors": "Such calculations failed our test of whether they predict a measured selectivity. A kinetic rule, which we fixed beforehand, turned their energies into a call of growth on one surface, on the other, or with no selectivity. It was right for 22 of 50 published cases (44%), where always saying “no selectivity” is right for 25. Of the 25 selective cases it got 6 and had 3 backwards, and it called 9 of the other 25 selective. Where all the functionals agreed it was right for 19 of 38. On 24 further cases it got 11, as does that same guess. This tests the slabs, the energies and that rule together, and says nothing of any one energy's accuracy. The simpler comparisons of rates that are given here weren't tested themselves, and neither they nor the methods' agreement should be read as a forecast of whether or where a film grows. Each surface is one small, ideal patch, which is taken to stay as it is. A rate is that of the most reactive site that was found, however scarce, so a face with few such sites can seem as reactive as one with many. Steps, grain boundaries, dirt, later reactions, the precursor's decomposition in the gas and the growth of nuclei are left out, so a ratio of first steps' rates isn't a film's selectivity. This method's transition states missed our check against measurements: r²SCAN+rVV10 put 18 of 19, mostly of small molecules on silicon and metals, lower against the gas than experiments do, and was off by 0.38 eV on average (76% of their mean size, or 3.7 decades in a rate at 250 °C), and rev-vdW-DF2 by 0.30 eV (59%). A second check judged r²SCAN+rVV10's mean errors by pass marks that we fixed beforehand. Its measurements are mostly of small molecules, and its desorptions mostly of weakly bound ones, near 200 K. The 55 free-energy barriers to desorption from metals were 22% off, mostly too high, which passes, but is no better than guessing one value for all (rev-vdW-DF2 was 30% off, mostly too low, and misses). Without Au and Ag r²SCAN+rVV10's error is 32%, which would miss. The 31 on bare oxides and graphite were 18% off, which passes (rev-vdW-DF2 was 29% off, and misses). The 20 prefactors of desorption were 1.5 decades off, mostly too high, which only just passes, but is no better than guessing one value for all. The 16 free-energy barriers to a first reaction on metals were 26% off, mostly too low, which misses (rev-vdW-DF2 was 26% off, mostly too low, and misses). The 14 free-energy barriers to a layer's decomposition on metals were 51% off, mostly too high, which misses, and is no better than guessing one value for all (rev-vdW-DF2 was 50% off, and misses). The worst was four times too high, in a perfect layer that left its fragments no free site, and 3 more layers gave no value. The 10 chances that a precursor reacts at a collision were 4.2 decades off, too high in 8, which misses, and is no better than guessing one value for all (rev-vdW-DF2 was 4.0 decades off, too high in 8, and misses). About half of those references are our estimates from the dose that saturates a face, whereas the calculation is for its best site. The 12 chances that H₂ or CH₄ reacts at a collision with a metal were 1.6 decades off, too high in 12, which passes (rev-vdW-DF2 was 1.0 decades off, too high in 10, and passes). The 43 full layers' densities were 27% off, which misses. On metals the outcome was right for 42 of 43 molecules that react on heating, and 18 of 27 that leave whole, which misses. Another 5 of its slowest cases hadn't ended. No rate was checked for a precursor of Mo, Ru or Hf, on a native oxide, or for any precursor on a layer. The SiO₂ slab isn't in its lowest form. The values here count from the slab as it was prepared, unless they say otherwise.", "definitions": "Energies are electronic ones, in eV, with no zero-point term. A binding energy, a top and a reaction energy count from the surface and the molecule apart, and are negative where they lie lower. A reaction's top is its highest saddle, or what stands in for one, and its products may lie higher still. Its barrier is that top above the whole molecule's bound state, as it's given. No barrier was searched between that state and the gas or a path's start, so the desorption barrier is taken as the binding's size. A reaction's values are those of the site where its path was followed, and its product may lie lower at another. A table of the fastest reaction's rates takes each method's own fastest at each temperature. But on a layer each reaction's way in from the gas was followed too, and gives the top where it's the harder step. A layer's loss counts from the intact layer, with any co-reactant apart. It's that of one of the better-held molecules, so a weaker one may go sooner, and the last ones later. A method that has no value for it is given r²SCAN+rVV10's in the fates. Those and the uptakes are a freshly dosed layer's, before any co-reactant. A star marks what is bound to the surface, and ·H a molecule or ligand that has taken up a hydrogen.", "rates": {"about": "Rates are by transition-state theory, from each named method's energies on r²SCAN+rVV10's structures, with a value for each temperature. The spread is the range of the methods' logarithms. rev-vdW-DF2 and optB88-vdW are close kin, so their agreement shows little. Gases are ideal, with their translation, rigid rotation, symmetry number and spin. Calculated vibrations are r²SCAN+rVV10's harmonic ones, of the whole molecule and of the surface's light atoms that it engages. A small imaginary one counts as real, and any under 50 cm⁻¹ is raised to that. Estimated vibrations come from a rule of ours, which turns a gas's rigid motions into soft vibrations and is fitted to calculated ones, so their prefactors are only typical ones. On 919 calculated states, most of them outside that fit, it misses the free energy's thermal part by 12% on average (about 13-fold in a rate at 280 °C), and by far more with bulky ligands, so it's shifted to match a like calculated state where there is one. For a bulky precursor that is bonded or reacting on an insulator's layer, that shift instead comes from fits of ours to how tightly its structure is held, made on about 4,000 calculated states. With each face left out in turn, they miss those states' thermal part by 5% on average (about threefold in a rate at 250 °C). They're less sure in the most crowded states, and at a top that is no saddle. On a conductor's layer the same fits are used, and are less sure, since they were made on insulators. They're corrected there by half of their mean miss on the clean face, for that precursor or else for others. Every site is taken to cover 0.2 nm², to match the calculated one, to ignore its neighbours and to trap each molecule that strikes it while it's empty. Desorption follows from that by detailed balance. “At once” marks a constant over kT/h, about 10¹³ s⁻¹, where this theory fails and no spread is given. A reaction's rate is how fast an unreacted site is converted for good, if that were its only reaction. A product can fall back until its by-product leaves, or until a further step uses it up, which is assumed to take a second. Only the time that a site spends unreacted is counted, so a rate can exceed that step's. A reaction with no barrier, whose product lies below the bound molecule, is taken straight from the gas, with no wait as that molecule, so its rate is an upper limit. A layer's group that leaves as a molecule counts as lost only once it's in the gas. An H atom that splits off an arriving molecule on a metal is assumed not to return. The rate includes the wait for a molecule, so it can't exceed the collisions, and methods that all reach that limit may still differ on the barrier. Tunnelling, other conformers and a weakly bound molecule's free gliding are left out, so the spread isn't the whole error. These are single steps on an ideal face, and not rates of growth.", "celsius": [150, 250, 350], "pressures_Pa": {"precursor": 10, "inhibitor": 100, "co-reactant": 100}}, "surfaces": {"Ru(0001)": {"is": "bare Ru(0001)", "work_function_eV": {"r²SCAN+rVV10": 5.14}}, "SiO₂": {"is": "amorphous SiO₂ with 4.1 OH per nm²", "note": "This is one patch of 1.5 nm² of one glass, whose sites differ from each other and from other patches'. It has strained small rings, and hollows about 5 Å deep.", "slab's_band_edges_from_the_vacuum_eV": {"r²SCAN+rVV10": {"highest_filled": -8.15, "lowest_empty": -1.93}, "HSE06-D3(BJ)": {"highest_filled": -9.09, "lowest_empty": -1.75}}}}, "precursor_on_the_clean_surfaces": {"Ru(0001)": {"cell": "1.57 nm², 100 atoms before the gas, 3×3 k-points and 510 eV", "whole_molecule": {"held_by": "3 bonds between its Al and the face's Ru and 2 bonds between its C and the face's Ru", "shortest_distances_Å": {"its Al to the face's Ru": 2.56, "its C to the face's Ru": 2.25}, "its_most_stretched_bond": "Al–C, by 16%", "bader_charge_of_the_bound_molecule_e": 0.37, "binding_energy_eV": {"r²SCAN+rVV10": -3.22, "rev-vdW-DF2": -2.63, "optB88-vdW": -2.61, "spread": "0.61 eV (19%)"}, "vibrations": "calculated", "desorption": {"log10_prefactor_per_second_at_250_C": 20.2, "log10_rate_constant_per_second": {"r²SCAN+rVV10": [-18.9, -11.4, -6.4], "rev-vdW-DF2": [-11.9, -5.7, -1.6], "optB88-vdW": [-11.6, -5.5, -1.4], "spread": [7.3, 5.9, 5.0]}}}, "fastest_reaction_by_r²SCAN+rVV10_at_250_C": {"equation": "Al(iBu)₃ → AlC₄H₉* + C₄H₉* + C₄H₉*, in which further bonds part too", "doubts": ["Some of these results are doubtful; see the notes after them."], "sort": "scission of its Al–iBu bond", "bader_charge_of_the_gas's_atoms_at_its_end_e": 0.56, "vibrations": "calculated", "notes_on_the_results": {"doubts": ["No barrier was found on the path to its product, so its rate is an upper limit.", "Bonds other than its own changed too, and the energies include that.", "Its reaction energy is that of a lower form of the product, to which no way was calculated."]}}, "other_reactions": [{"equation": "Al(iBu)₃ → C₁₂H₂₆Al* + H*, by C–H scission", "doubts": ["Some of these results are doubtful; see the notes after them."], "notes_on_the_results": {"doubts": ["Another proposed path, which might be lower, came to nothing in DFT.", "Its reaction energy is that of a lower form of the product, to which no way was calculated."]}}]}, "SiO₂": {"cell": "1.45 nm², 101 atoms before the gas, 1×1 k-points and 540 eV", "whole_molecule": {"held_by": "1 bond between its Al and the face's O", "shortest_distances_Å": {"its Al to the face's O": 1.99}, "bader_charge_of_the_bound_molecule_e": 0.05, "binding_energy_eV": {"r²SCAN+rVV10": -1.5, "rev-vdW-DF2": -1.31, "optB88-vdW": -1.67, "HSE06-D3(BJ)": -1.55, "ωB97M-V": -1.51, "spread": "0.36 eV (24%)"}, "vibrations": "calculated", "desorption": {"log10_prefactor_per_second_at_250_C": 19.5, "log10_rate_constant_per_second": {"r²SCAN+rVV10": [2.7, 5.9, 8.1], "rev-vdW-DF2": [4.9, 7.7, 9.6], "optB88-vdW": [0.6, 4.2, 6.7], "HSE06-D3(BJ)": [2.0, 5.4, 7.6], "ωB97M-V": [2.5, 5.8, 7.9], "spread": [4.3, 3.5, 2.9]}}}, "fastest_reaction_by_r²SCAN+rVV10_at_250_C": {"equation": "O–H* + Al(iBu)₃ → O–Al(iBu)₂* + isobutane", "sort": "exchange of its iBu with the face's O–H", "lengths_at_its_top_Å": {"O–H, parting": 1.12, "Al–C, parting": 2.11, "H–C, forming": 1.51, "Al–O, forming": 1.93}, "reaction_energy_with_the_by_product_in_the_gas_eV": {"r²SCAN+rVV10": -2.65, "rev-vdW-DF2": -2.52, "optB88-vdW": -2.78, "HSE06-D3(BJ)": -2.7, "ωB97M-V": -2.64, "spread": "0.26 eV (10%)"}, "the_same_with_the_product_settled_to_a_lower_form_which_the_rates_do_not_use_eV": {"r²SCAN+rVV10": -2.78, "rev-vdW-DF2": -2.63, "optB88-vdW": -2.92, "HSE06-D3(BJ)": -2.82, "ωB97M-V": -2.76, "spread": "0.29 eV (10%)"}, "desorption_barrier_of_the_by_product_eV": {"r²SCAN+rVV10": 0.32, "rev-vdW-DF2": 0.31, "optB88-vdW": 0.43, "HSE06-D3(BJ)": 0.36, "ωB97M-V": 0.34, "spread": "0.12 eV (38%)"}, "vibrations": "calculated", "log10_prefactor_per_second_at_250_C": 11.7}, "other_reactions": [{"equation": "Al(iBu)₃ → AlC₈H₁₈* + C₄H₉*", "doubts": ["Some of these results are doubtful; see the notes after them."], "notes_on_the_results": {"doubts": ["Its reaction energy is that of a lower form of the product, to which no way was calculated."]}}]}}, "inhibitor_on_the_clean_surfaces": {"Ru(0001)": {"cell": "1.01 nm², 64 atoms before the gas, 3×3 k-points and 510 eV", "whole_molecule": {"held_by": "1 bond between its N and the face's Ru", "shortest_distances_Å": {"its N to the face's Ru": 2.35}, "its_most_stretched_bond": "Si–N, by 5%", "bader_charge_of_the_bound_molecule_e": 0.03, "binding_energy_eV": {"r²SCAN+rVV10": -1.45, "rev-vdW-DF2": -1.1, "optB88-vdW": -1.15, "spread": "0.35 eV (24%)"}, "vibrations": "calculated", "desorption": {"log10_prefactor_per_second_at_250_C": 18.7, "log10_rate_constant_per_second": {"r²SCAN+rVV10": [1.7, 5.0, 7.2], "rev-vdW-DF2": [5.9, 8.4, 10.0], "optB88-vdW": [5.3, 7.9, 9.6], "spread": [4.2, 3.4, 2.8]}}}, "fastest_reaction_by_r²SCAN+rVV10_at_250_C": {"equation": "SiMe₃(NMe₂) → C₅H₁₄NSi* + H*, by C–H scission", "doubts": ["Some of these results are doubtful; see the notes after them."], "sort": "scission of one of its C–H bonds", "lengths_at_its_top_Å": {"C–H, parting": 1.45}, "bader_charge_of_the_gas's_atoms_at_its_end_e": -0.6, "reaction_energy_eV": {"r²SCAN+rVV10": -2.25, "rev-vdW-DF2": -1.81, "optB88-vdW": -1.68, "spread": "0.57 eV (25%)"}, "vibrations": "calculated", "log10_prefactor_per_second_at_250_C": 12.0, "notes_on_the_results": {"doubts": ["Its reaction energy is that of a lower form of the product, to which no way was calculated."]}}, "other_reactions": [{"equation": "SiMe₃(NMe₂) → SiMe₃* + NMe₂*", "doubts": ["Some of these results are doubtful; see the notes after them."], "r²SCAN+rVV10": {"reaction_energy_eV": -2.14}, "notes_on_the_results": {"doubts": ["No path was found.", "On its path the molecule comes near its periodic image, so the values include that contact.", "Its reaction energy is that of a lower form of the product, to which no way was calculated."]}}]}, "SiO₂": {"cell": "1.45 nm², 101 atoms before the gas, 1×1 k-points and 540 eV", "whole_molecule": {"held_by": "1 hydrogen bond between its N and the face's H", "shortest_distances_Å": {"its N to the face's H": 1.61}, "its_most_stretched_bond": "Si–N, by 3%", "bader_charge_of_the_bound_molecule_e": 0.12, "binding_energy_eV": {"r²SCAN+rVV10": -1.08, "rev-vdW-DF2": -1.06, "optB88-vdW": -1.3, "HSE06-D3(BJ)": -1.18, "ωB97M-V": -1.06, "spread": "0.24 eV (22%)"}, "vibrations": "calculated", "desorption": {"log10_prefactor_per_second_at_250_C": 18.4, "log10_rate_constant_per_second": {"r²SCAN+rVV10": [6.5, 8.8, 10.3], "rev-vdW-DF2": [6.8, 9.0, 10.5], "optB88-vdW": [4.0, 6.7, 8.6], "HSE06-D3(BJ)": [5.4, 7.9, 9.6], "ωB97M-V": [6.9, 9.1, 10.6], "spread": [2.9, 2.4, 2.0]}}}, "fastest_reaction_by_r²SCAN+rVV10_at_250_C": {"equation": "O–H* + SiMe₃(NMe₂) → O–SiMe₃* + HNMe₂", "doubts": ["Some of these results are doubtful; see the notes after them."], "sort": "exchange of its NMe₂ with the face's O–H", "lengths_at_its_top_Å": {"O–H, parting": 2.16, "H–N, forming": 1.02, "Si–O, forming": 1.93}, "reaction_energy_with_the_by_product_in_the_gas_eV": {"r²SCAN+rVV10": -0.99, "rev-vdW-DF2": -0.92, "optB88-vdW": -1.02, "HSE06-D3(BJ)": -1.01, "ωB97M-V": -1.0, "spread": "0.10 eV (10%)"}, "desorption_barrier_of_the_by_product_eV": {"r²SCAN+rVV10": 0.51, "rev-vdW-DF2": 0.47, "optB88-vdW": 0.66, "HSE06-D3(BJ)": 0.54, "ωB97M-V": 0.54, "spread": "0.19 eV (37%)"}, "vibrations": "calculated", "log10_prefactor_per_second_at_250_C": 12.1, "notes_on_the_results": {"doubts": ["An approximate top stands in for its transition state, so its rate is rough.", "Its top is a saddle that a separate search of ours found, and wasn't converged again here."]}}}}, "inhibitor_layers": {"Ru(0001)": {"form": "a layer of SiC₅H₁₄N from SiMe₃(NMe₂), held by C–Ru and N–Ru bonds (SiMe₃(NMe₂) → SiC₅H₁₄N* + ½ H₂)", "molecules_in_the_cell": 3, "molecules_per_nm2": 1.9, "height_Å": 5.4, "bonds_to_the_face": {"C–Ru": {"for_each_molecule": 3.0, "mean_Å": 2.33}, "N–Ru": {"for_each_molecule": 1.0, "mean_Å": 2.34}}, "share_of_the_face_hidden_from_above": 0.8, "widest_opening_from_above_Å": 1.8, "widest_opening_with_one_missing_Å": 7.6, "energy_of_adding_the_first_eV": {"r²SCAN+rVV10": -1.65, "rev-vdW-DF2": -1.35, "optB88-vdW": -1.29, "spread": "0.36 eV (22%)"}, "loss_by_heat": {"equation": "C₅H₁₄NSi* → CH₂* + C₄H₁₂NSi*", "doubts": ["Only the scission of one of each molecule's Si–C bonds was searched. Its other bonds may part far sooner.", "Some of these results are doubtful; see the notes after them."], "reaction_energy_eV": {"r²SCAN+rVV10": -0.73, "rev-vdW-DF2": -0.68, "optB88-vdW": -0.59, "spread": "0.14 eV (19%)"}, "vibrations": "calculated and estimated", "log10_rate_of_crossing_its_top_per_molecule_per_second": {"r²SCAN+rVV10": [10.1, 10.6, 11.0], "rev-vdW-DF2": [10.3, 10.8, 11.1], "optB88-vdW": [9.4, 10.1, 10.5], "spread": [0.9, 0.7, 0.6]}, "notes_on_the_results": {"doubts": ["By r²SCAN+rVV10 at 250 °C its product mostly falls back, so its rate of crossing is an upper limit on its decomposing by this path.", "Another proposed path, which might be lower, came to nothing in DFT.", "In C₅H₁₄NSi* → CH₂* + C₄H₁₂NSi* nothing was followed to the gas. Its products were reached by no joined path, and may still lie far above their lowest places. So the molecule may decompose nearly as fast as it crosses that top.", "Its reaction energy is that of a lower form of the product, to which no way was calculated."]}}, "loss_by_H₂O": {"equation": "C₅H₁₄NSi* + H₂O → SiMe₃(NMe₂) + OH*", "doubts": ["Some of these results are doubtful; see the notes after them."], "reaction_energy_with_the_by_product_in_the_gas_eV": {"r²SCAN+rVV10": 0.86, "rev-vdW-DF2": 0.68, "optB88-vdW": 0.64, "spread": "0.22 eV (26%)"}, "the_same_with_the_product_settled_to_a_lower_form_which_the_rates_do_not_use_eV": {"r²SCAN+rVV10": 0.73, "rev-vdW-DF2": 0.61, "optB88-vdW": 0.6, "spread": "0.13 eV (18%)"}, "vibrations": "calculated", "log10_rate_per_molecule_per_second": {"r²SCAN+rVV10": [-1.7, -0.8, -0.2], "rev-vdW-DF2": [-3.2, -2.1, -1.3], "optB88-vdW": [-2.2, -1.3, -0.6], "spread": [1.5, 1.3, 1.1]}, "notes_on_the_results": {"doubts": ["The layer is crowded, in that its weakest molecule gains 0.4 eV less than a lone one in r²SCAN+rVV10. Any one molecule's loss can relieve that, so a fast loss may only thin the layer."]}}}, "SiO₂": {"form": "a layer of SiC₃H₉ from SiMe₃(NMe₂), held by Si–O bonds, in place of some of the face's H (SiMe₃(NMe₂) + H* → SiC₃H₉* + C₂H₇N)", "molecules_in_the_cell": 4, "molecules_per_nm2": 2.8, "height_Å": 3.1, "bonds_to_the_face": {"Si–O": {"for_each_molecule": 1.0, "mean_Å": 1.67}}, "share_of_the_face_hidden_from_above": 0.79, "widest_opening_from_above_Å": 3.2, "widest_opening_with_one_missing_Å": 5.1, "face's_protons_left_in_the_cell": {"O–H": 2}, "energy_of_adding_the_first_eV": {"r²SCAN+rVV10": -1.06, "rev-vdW-DF2": -0.97, "optB88-vdW": -1.11, "HSE06-D3(BJ)": -1.12, "ωB97M-V": -1.06, "spread": "0.15 eV (14%)"}, "loss_by_heat": {"equation": "C₃H₉OSi* + H* → C₃H₁₀OSi", "doubts": ["Some of these results are doubtful; see the notes after them."], "reaction_energy_with_the_by_product_in_the_gas_eV": {"r²SCAN+rVV10": 2.16, "rev-vdW-DF2": 1.95, "optB88-vdW": 2.21, "HSE06-D3(BJ)": 2.31, "ωB97M-V": 2.17, "spread": "0.36 eV (17%)"}, "vibrations": "calculated and estimated", "log10_rate_per_molecule_per_second": {"r²SCAN+rVV10": [-5.6, -1.4, 1.1], "rev-vdW-DF2": [-3.7, -0.4, 1.9], "optB88-vdW": [-6.0, -1.5, 1.2], "HSE06-D3(BJ)": [-7.2, -2.5, 0.2], "ωB97M-V": [-5.7, -1.7, 0.8], "spread": [3.5, 2.1, 1.7]}, "notes_on_the_results": {"doubts": ["Its top has no imaginary vibration among the atoms that were moved, so it's very flat, or needs more of the face to move.", "A path with a saddle 0.28 eV lower was passed over, for its poorer product or its other stages.", "The step C₃H₉OSi* + H* → C₃H₁₀OSi uses up a cell's 2 remaining acidic H, so by itself it can take at most 2 of its 4 molecules, and only thins the layer.", "The layer is crowded, in that its weakest molecule gains 0.4 eV less than a lone one in r²SCAN+rVV10. Any one molecule's loss can relieve that, so a fast loss may only thin the layer."]}}, "loss_by_H₂O": {"equation": "C₃H₉Si* + H₂O → C₃H₁₀OSi + H*", "doubts": ["Some of these results are doubtful; see the notes after them."], "reaction_energy_with_the_by_product_in_the_gas_eV": {"rev-vdW-DF2": 0.29, "optB88-vdW": 0.51, "HSE06-D3(BJ)": 0.46, "ωB97M-V": 0.45}, "vibrations": "calculated", "log10_rate_per_molecule_per_second": {"rev-vdW-DF2": [-12.5, -9.8], "HSE06-D3(BJ)": [-14.0, -11.0, -9.0], "ωB97M-V": [-13.4, -10.5, -8.6]}, "notes_on_the_results": {"doubts": ["The layer is crowded, in that its weakest molecule gains 0.4 eV less than a lone one in r²SCAN+rVV10. Any one molecule's loss can relieve that, so a fast loss may only thin the layer."]}}}}, "precursor_on_a_full_layer": {"SiO₂": {"note": "These take the layer as given, though r²SCAN+rVV10 doesn't show it to stay at 350 °C.", "cell": "1.45 nm², with 149 atoms in the slab and its layer, 1×1 k-points and a cutoff of 540 eV", "not_searched": ["The clean face's reaction Al(iBu)₃ → AlC₈H₁₈* + C₄H₉* wasn't searched here."], "whole_molecule": {"held_by": "no bond or hydrogen bond, going by distances", "shortest_distances_Å": {"its Al to an inhibitor's H": 2.33}, "height_of_its_Al_above_the_undisturbed_layer's_highest_heavy_atom_Å": 1.7, "bader_charge_of_the_bound_molecule_e": 0.01, "binding_energy_eV": {"r²SCAN+rVV10": -0.7, "rev-vdW-DF2": -0.66, "optB88-vdW": -1.01, "HSE06-D3(BJ)": -0.81, "ωB97M-V": -0.83, "spread": "0.35 eV (50%)"}, "vibrations": "estimated", "desorption": {"log10_rate_constant_per_second": {"r²SCAN+rVV10": [12.4, "at once", "at once"], "rev-vdW-DF2": [12.9, "at once", "at once"], "optB88-vdW": [8.8, 10.8, 12.2], "HSE06-D3(BJ)": [11.1, 12.7, "at once"], "ωB97M-V": [10.9, 12.6, "at once"], "spread": [4.1, null, null]}}}, "fastest_reaction_by_r²SCAN+rVV10_at_250_C": {"equation": "O–H* + Al(iBu)₃ → O–Al(iBu)₂* + isobutane", "sort": "exchange of its iBu with the face's O–H", "lengths_at_its_top_Å": {"O–H, parting": 1.17, "Al–C, parting": 2.09, "H–C, forming": 1.56, "Al–O, forming": 1.97}, "desorption_barrier_of_the_by_product_eV": {"r²SCAN+rVV10": 0.41, "rev-vdW-DF2": 0.41, "optB88-vdW": 0.58, "HSE06-D3(BJ)": 0.45, "ωB97M-V": 0.45, "spread": "0.17 eV (41%)"}, "vibrations": "estimated", "log10_prefactor_per_second_at_250_C": 10.3}}}, "precursor_on_a_layer_with_one_molecule_missing": {"Ru(0001)": {"note": "These take the layer as given, though r²SCAN+rVV10 doesn't show it to stay at 150 or 250 or 350 °C.", "cell": "1.57 nm², with 142 atoms in the slab and its layer, 2×2 k-points and a cutoff of 510 eV", "not_searched": ["No further reaction was searched, since in the learned potential the precursor reacts freely with the face itself."], "whole_molecule": {"held_by": "bonding of its Al to the face's Ru and bonding of its C to the face's Ru", "shortest_distances_Å": {"its Al to the face's Ru": 2.63}, "height_of_its_Al_above_the_undisturbed_layer's_highest_heavy_atom_Å": -2.4, "binding_energy_eV": {"r²SCAN+rVV10": -2.29, "rev-vdW-DF2": -1.87, "optB88-vdW": -2.23, "spread": "0.42 eV (18%)"}, "vibrations": "estimated", "desorption": {"log10_prefactor_per_second_at_250_C": 21.1, "log10_rate_constant_per_second": {"r²SCAN+rVV10": [-5.6, -0.5, 3.0], "rev-vdW-DF2": [-0.6, 3.6, 6.4], "optB88-vdW": [-5.0, 0.0, 3.4], "spread": [5.0, 4.1, 3.4]}}}}, "SiO₂": {"note": "These take the layer as given, though r²SCAN+rVV10 doesn't show it to stay at 350 °C.", "cell": "1.45 nm², with 137 atoms in the slab and its layer, 1×1 k-points and a cutoff of 540 eV", "not_searched": ["The clean face's reaction Al(iBu)₃ → AlC₈H₁₈* + C₄H₉* wasn't searched here."], "whole_molecule": {"held_by": "bonding of its Al to the face's O", "shortest_distances_Å": {"its Al to the face's O": 2.06}, "height_of_its_Al_above_the_undisturbed_layer's_highest_heavy_atom_Å": -0.1, "bader_charge_of_the_bound_molecule_e": 0.03, "binding_energy_eV": {"r²SCAN+rVV10": -1.08, "rev-vdW-DF2": -0.89, "optB88-vdW": -1.35, "HSE06-D3(BJ)": -1.11, "ωB97M-V": -1.23, "spread": "0.46 eV (43%)"}, "vibrations": "estimated", "desorption": {"log10_prefactor_per_second_at_250_C": 20.4, "log10_rate_constant_per_second": {"r²SCAN+rVV10": [8.9, 11.1, 12.6], "rev-vdW-DF2": [11.1, 12.9, "at once"], "optB88-vdW": [5.7, 8.5, 10.4], "HSE06-D3(BJ)": [8.5, 10.8, 12.4], "ωB97M-V": [7.2, 9.7, 11.4], "spread": [5.4, 4.4, null]}}}, "fastest_reaction_by_r²SCAN+rVV10_at_250_C": {"equation": "O–H* + Al(iBu)₃ → O–Al(iBu)₂* + isobutane", "sort": "exchange of its iBu with the face's O–H", "lengths_at_its_top_Å": {"O–H, parting": 1.1, "Al–C, parting": 2.11, "H–C, forming": 1.64, "Al–O, forming": 1.97}, "reaction_energy_with_the_by_product_in_the_gas_eV": {"r²SCAN+rVV10": -2.45, "rev-vdW-DF2": -2.2, "optB88-vdW": -2.53, "HSE06-D3(BJ)": -2.37, "ωB97M-V": -2.54, "spread": "0.34 eV (14%)"}, "desorption_barrier_of_the_by_product_eV": {"r²SCAN+rVV10": 0.39, "rev-vdW-DF2": 0.33, "optB88-vdW": 0.57, "HSE06-D3(BJ)": 0.41, "ωB97M-V": 0.49, "spread": "0.24 eV (62%)"}, "vibrations": "calculated and estimated", "log10_prefactor_per_second_at_250_C": 12.6}, "other_reactions": [{"equation": "O–[C₃H₉Si]* + Al(iBu)₃ → O–Al(iBu)₂* + [C₃H₉Si]iBu, where the inhibitor's group is in square brackets", "doubts": ["Some of these results are doubtful; see the notes after them."], "r²SCAN+rVV10": {"reaction_energy_with_the_by_product_in_the_gas_eV": -1.19}, "notes_on_the_results": {"doubts": ["Other bonds changed too, or an inhibitor was pushed up, and the energies include that."]}}]}}, "comparison": {"about": "These are calculated steps on ideal slabs, and no forecast of whether or where a film grows, even where the methods agree. A rule that we built on such steps called 22 of 50 published cases of selective deposition rightly (44%), where always saying “no selectivity” gets 25. What follows comes from the same states as the rates above. The precursor's uptake is how often an empty site gains it for at least a second. Where the bound molecule stays that long, every collision is assumed to count, less any that a calculated saddle before that state turns back. Otherwise it's the collisions times the chance of its likeliest reaction that leaves its central atom there. It has a range where a product can fall back or carry that atom off, or where the whole molecule, if it ignored its neighbours, would fill most sites but leaves within a second, as the further step that uses that state up takes a second or no time. Where r²SCAN+rVV10 has a by-product leave within that second, its calculated exit is the further step, and gives no range. By our own criterion the inhibitor stays where a lone molecule takes the layer's form within 100 s at 100 Pa, and then can't return to the gas within a second. A form that loses an H to a metal, or an acidic one to a bare metallic nitride's N or a metal's adsorbed O (whose hop to the metal is assumed), stays instead unless it's over 0.2 eV uphill in free energy, with that H adsorbed or gone as H₂ at 0.1 Pa, and always where we lack the H's energy. The layer is then taken to be complete, unless heat removes one of its molecules, or takes one over the top of a scission on a metal (other than a β hydrogen's), within a second, which may only thin it, and the precursor then has no rate. Nor has it where a form that wouldn't last crosses such a top, or loses one of two fragments other than H, sooner than it returns to the gas. Otherwise, where no form stays the surface is taken to be clean, though a few molecules may still break there, and where only another form does, whose layer wasn't calculated, the precursor has no rate. A layer is full by our own cut-off on what a further molecule gains, and a missing molecule's site is as it was before the inhibitor came. Further bonds, cross-links and reactions of a molecule's leftover ligands are left out, and only a few sorts of loss were searched. A form that has given off a by-product is assumed not to return, though on a hydroxylated oxide it might, by taking a neighbouring OH's proton.", "the_inhibitor's_fate": {"Ru(0001)": {"note": "These leave out a possible way of decomposing, which wasn't searched.", "r²SCAN+rVV10": ["thins or decomposes", "thins or decomposes", "thins or decomposes"], "rev-vdW-DF2": ["thins or decomposes", "thins or decomposes", "thins or decomposes"], "optB88-vdW": ["thins or decomposes", "thins or decomposes", "thins or decomposes"]}, "SiO₂": {"r²SCAN+rVV10": ["stays", "stays", "is thinned by heat"], "rev-vdW-DF2": ["stays", "stays", "is thinned by heat"], "optB88-vdW": ["stays", "stays", "is thinned by heat"], "HSE06-D3(BJ)": ["stays", "stays", "is thinned by heat"], "ωB97M-V": ["stays", "stays", "is thinned by heat"]}}, "log10_of_the_precursor's_uptake_on_Ru(0001)_over_that_on_SiO₂": {"without the inhibitor": {"r²SCAN+rVV10": [0.0, 0.0, 0.0], "rev-vdW-DF2": [0.0, 0.0, 0.4], "optB88-vdW": [0.0, 0.0, 0.0], "spread": [0.0, 0.0, 0.4]}}, "at_250_C": {"the inhibitor": "By r²SCAN+rVV10, on Ru(0001) the inhibitor thins or decomposes, and on SiO₂ it stays. On Ru(0001) heat breaks up a better-held molecule of the layer in very roughly 10^-11 s (C₅H₁₄NSi* → CH₂* + C₄H₁₂NSi*, -0.7 eV), though its fragments may rejoin. What that leaves can differ from the calculated gap. On Ru(0001) H₂O removes a better-held molecule of the layer in about 10^1 s (C₅H₁₄NSi* + H₂O → SiMe₃(NMe₂) + OH*, +0.9 eV), which may only thin it, as it's crowded. What that leaves can differ from the calculated gap. On SiO₂ the inhibitor's own barrier is rough, as its top is no saddle. On SiO₂ heat removes a better-held molecule of the layer in very roughly 10^1 s (C₃H₉OSi* + H* → C₃H₁₀OSi, +2.2 eV), but that uses up the acidic H, and so only thins it. What that leaves can differ from the calculated gap. On SiO₂ one more molecule would still lower the free energy, by about 0.5 eV. On SiO₂ our full layer is denser than most measured trimethylsilyl layers on silica, so a real one may block far less.", "without the inhibitor": "By r²SCAN+rVV10, on Ru(0001) the precursor binds by 3.2 eV and stays, and is assumed to be taken up at every collision, which is an upper limit, as any barrier on its way in is left out. On SiO₂ the precursor is taken up by reacting (O–H* + Al(iBu)₃ → O–Al(iBu)₂* + isobutane), at about 10^4 s⁻¹. Its calculated uptake is within tenfold on the two by all 3 methods. It's over 1 s⁻¹ on both by all 3 methods."}}, "run_times": {"about": "Measured hours of all the calculations that this pair draws on, most of which other records share. A card is a GPU.", "programs": ["dft", "dft", "PET-MAD-S 1.6.0", "simple-dftd3 1.7"], "r²SCAN+rVV10": {"core_hours": 2543.81}, "rev-vdW-DF2": {"core_hours": 281.45}, "optB88-vdW": {"core_hours": 226.62}, "HSE06-D3(BJ)": {"core_hours": 50.07, "card_hours": 0.13}, "ωB97M-V": {"core_hours": 139.84, "card_hours": 0.24}, "searches, and other runs": {"core_hours": 618.41, "card_hours": 0.23}}}